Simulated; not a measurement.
{"formula": "V5S8", "space_group": "C2/m", "property": "band gap and magnetic moments under pressure", "method": {"name": "r²SCAN, from cells of slightly less and more volume with the shape and atoms relaxed, at 0 K", "program": "dft", "known_error": "In our tests of r²SCAN on nine mostly stiff crystals without moments, the gap's dE/d ln V was on average 1.0 eV from the measured one and its dE/dP 7 meV per GPa, though a soft crystal's error per GPa can be many times that, and those tests say nothing of a magnet's slopes."}, "notes": ["The remaining notes are on the crystal's structure and ground state.", "r²SCAN can choose the wrong magnetic order, or give one to a crystal that really has none."], "caution": "Some of these results are doubtful; see the notes after them.", "values": {"gap_slope_with_pressure_meV_per_GPa": -4.8, "gap_slope_with_log_volume_eV": 0.33, "least_direct_gap_slope_with_log_volume_eV": 0.36, "log_moment_slope_with_log_volume": 0.59, "hydrostatic_bulk_modulus_GPa": 69.8}, "structure": {"cell": {"a": 11.388, "b": 6.846, "c": 8.058, "beta": 134.02}, "sites": [["V", "2a", 0, 0, 0], ["V", "4h", 0, 0.2804, 0.5], ["V", "4i", 0.2778, 0, 0.0352], ["S", "4i", 0.0141, 0, 0.3186], ["S", "4i", 0.4435, 0, 0.6577], ["S", "8j", 0.21, 0.2457, 0.1675]], "relaxed_in": "r²SCAN", "starting_structure": "a calculated one from the Materials Project"}, "ground_state": {"method": "r²SCAN", "program": "dft", "energy_above_hull_meV_per_atom": 0, "band_gap_eV": 0.16, "magnetic_order": "antiferromagnetic"}, "notes_on_the_results": {"notes": ["With 1% less and more volume (steps of 0.01 in ln V), and the shape and atoms relaxed, in the same magnetic order, the pressure changes by +0.71 and −0.68 GPa, which is a bulk modulus of 69.8 GPa. Each 1% of volume changes a by 0.42%, b by 0.30% and c by 0.35%, and the angles too.", "The r²SCAN gap changes by −3 meV when squeezed and by +3 meV when stretched, so dE/d ln V is 0.33 eV and dE/dP is −4.8 meV per GPa.", "The least direct gap changes by −4 meV when squeezed and by +3 meV when stretched, so its dE/d ln V is 0.36 eV and its dE/dP is −5.1 meV per GPa.", "The integral of the spin density's size, which is 0.79 μB per atom, changes by −0.61% when squeezed and by +0.58% when stretched, so d ln m/d ln V is 0.59.", "A slope of under 1 eV in the volume is within the method's error, so even its sign is unsure.", "The remaining notes are on the crystal's structure and ground state.", "Only estimates put some other structures of this formula higher, so one may still be lower. They rest partly on a stored DFT result in the DFT code's r²SCAN+rVV10, shifted by a fit to the scale of the DFT code's r²SCAN, and partly on a structure that a learned potential relaxed, and DFT didn't.", "In its magnetic order, a distortion strains the crystal by up to 0.9% and shifts atoms by up to 0.07 Å, which is averaged out in the structure that is given.", "Calculated moments can open a gap as narrow as this crystal's in one that is really a metal, as r²SCAN's do in TaSe₂, though a real gap may also be wider."]}, "run_times": {"this_property": ["r²SCAN relaxation in a fixed cell, 9 runs (26 atoms, 100 k-points, spin-polarised): from 45 s (1 step) to 4.5 min (7 steps) on 16 vCPUs, summing to 23 min.", "r²SCAN single point with band energies, 3 runs (26 atoms, 100 k-points, bands at 136 k-points, spin-polarised): 54 s to 1.8 min each on 16 vCPUs (AMD EPYC), summing to 4.1 min.", "Together these used 7.2 vCPU-hours."]}}